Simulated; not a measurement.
{"formula": "(CH3NH3)2AgInBr6", "space_group": "P-3", "property": "band gap", "method": {"name": "HSE06, without phonons or spin–orbit coupling, but for the values that name the coupling", "program": "dft", "known_error": "In our tests on 80 compounds of Cu or Ag, HSE06 missed the measured gap by 0.35 eV on average, and was usually too narrow."}, "values": {"band_gap_eV": 3.42, "gap_type": "direct", "valence_top_at": "Γ", "conduction_bottom_at": "Γ", "least_direct_gap_eV": 3.42, "band_gap_with_spin_orbit_eV": 3.36}, "structure": {"cell": {"a": 7.582, "c": 7.081}, "sites": [["Ag", "1a", 0, 0, 0], ["In", "1b", 0, 0, 0.5], ["C", "2d", "1/3", "2/3", 0.1345], ["N", "2d", "1/3", "2/3", 0.3441], ["H", "6g", 0.1904, 0.5389, 0.0861], ["H", "6g", 0.2137, 0.6794, 0.3962], ["Br", "6g", 0.1219, 0.326, 0.7246]], "relaxed_in": "r²SCAN+rVV10", "starting_structure": "a calculated one from the Open Quantum Materials Database"}, "ground_state": {"method": "r²SCAN+rVV10", "program": "dft", "energy_above_hull_meV_per_atom": 30, "band_gap_eV": 2.59, "magnetic_order": "none"}, "notes_on_the_results": {"notes": ["The gap with spin–orbit coupling is HSE06's, less the 0.06 eV that the coupling takes from the gap in r²SCAN on this structure."]}, "run_times": {"this_property": ["HSE06 single point with band energies (24 atoms, 36 k-points, bands at 2 k-points): 32 s on 16 vCPUs (Intel Xeon).", "r²SCAN single point (24 atoms, 36 k-points): 11 s on 4 vCPUs (Intel Xeon).", "r²SCAN single point (24 atoms, 150 k-points): 6 s on 16 vCPUs (AMD EPYC).", "r²SCAN single point with band energies (24 atoms, 36 k-points, bands at 48 k-points): 11 s on 16 vCPUs (Intel Xeon).", "r²SCAN single point with band energies (24 atoms, 36 k-points, bands at 7 k-points): 13 s on 4 vCPUs (Intel Xeon).", "r²SCAN+SOC single point with band energies (24 atoms, 36 k-points, with a search for the band edges over many further k-points): 12 s on 16 vCPUs (Intel Xeon).", "Together these used 18 vCPU-minutes.", "Of these, the runs added for a study of the band edges with spin–orbit coupling (methods run: r²SCAN, r²SCAN+SOC) used 9.3 vCPU-minutes.", "A calculation may also rest on runs that weren't added for it."]}}